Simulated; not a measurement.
{"formula": "MnSbS2Br", "space_group": "C2/m", "property": "band gap and magnetic moments under pressure", "method": {"name": "r²SCAN+rVV10, from cells of slightly less and more volume with the shape and atoms relaxed, at 0 K", "program": "dft", "known_error": "In our tests of r²SCAN on nine mostly stiff crystals without moments, the gap's dE/d ln V was on average 1.0 eV from the measured one and its dE/dP 7 meV per GPa, though a soft crystal's error per GPa can be many times that, and those tests say nothing of a magnet's slopes."}, "notes": ["Its molecules, chains or layers are only weakly bound to one another, so the modulus, and any slope per GPa, is rough.", "The slopes leave out spin–orbit coupling, which can change them.", "The remaining notes are on the crystal's structure and ground state.", "Without a U, the gap in r²SCAN+rVV10 of a compound with moments on an open d shell can be several times too narrow.", "r²SCAN+rVV10 can choose the wrong magnetic order, or give one to a crystal that really has none."], "caution": "Some of these results are doubtful; see the notes after them.", "values": {"gap_slope_with_pressure_meV_per_GPa": 4.9, "gap_slope_with_log_volume_eV": -0.2, "least_direct_gap_slope_with_log_volume_eV": -1.09, "log_moment_slope_with_log_volume": 0.12, "hydrostatic_bulk_modulus_GPa": 40.6}, "structure": {"cell": {"a": 12.559, "b": 3.84, "c": 9.47, "beta": 91.63}, "sites": [["Mn", "2a", 0, 0, 0], ["Mn", "2c", 0, 0, 0.5], ["Sb", "4i", 0.2908, 0, 0.1921], ["S", "4i", 0.0728, 0, 0.7571], ["S", "4i", 0.361, 0, 0.9489], ["Br", "4i", 0.3655, 0, 0.5672]], "relaxed_in": "r²SCAN+rVV10", "starting_structure": "a measured one from the Crystallography Open Database"}, "ground_state": {"method": "r²SCAN+rVV10", "program": "dft", "energy_above_hull_meV_per_atom": 0, "band_gap_eV": 1.52, "band_gap_with_spin_orbit_eV": 1.46, "magnetic_order": "antiferromagnetic"}, "notes_on_the_results": {"notes": ["With 2% less and more volume (steps of 0.02 in ln V), and the shape and atoms relaxed, in the same magnetic order, the pressure changes by +0.87 and −0.75 GPa, which is a bulk modulus of 40.6 GPa. Each 1% of volume changes a by 0.42%, b by 0.14% and c by 0.45%, and the angles too.", "The r²SCAN+rVV10 gap changes by +2 meV when squeezed and by −6 meV when stretched, so dE/d ln V is −0.20 eV and dE/dP is 4.9 meV per GPa. The two sides differ, so that slope is rough.", "The least direct gap changes by +20 meV when squeezed and by −24 meV when stretched, so its dE/d ln V is −1.09 eV and its dE/dP is 26.8 meV per GPa.", "The integral of the spin density's size, which is 0.95 μB per atom, changes by −0.26% when squeezed and by +0.24% when stretched, so d ln m/d ln V is 0.12.", "A slope of under 1 eV in the volume is within the method's error, so even its sign is unsure."]}, "run_times": {"this_property": ["r²SCAN+rVV10 relaxation in a fixed cell, 9 runs (20 atoms, 80 k-points, spin-polarised): from 22 s (1 step) to 72 s (6 steps) on 16 vCPUs (AMD EPYC), summing to 8.1 min.", "r²SCAN+rVV10 single point with band energies, 3 runs (20 atoms, 80 k-points, spin-polarised): from 30 s (bands at 41 k-points) to 45 s (bands at 49 k-points) on 16 vCPUs (AMD EPYC), summing to 1.8 min.", "Together these used 2.6 vCPU-hours."]}}